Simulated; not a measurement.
{"formula": "Cu3SiSeS3", "space_group": "Cm", "property": "optical response and colour of a metal", "method": {"name": "r²SCAN", "program": "dft", "known_error": "In our tests on 21 metals, its reflectance near 633 nm missed the measured one by 4 percentage points in the median, but by 19 to 28 in copper, TiN and AuAl₂, and in an earlier test by 38 in VN."}, "notes": ["The spectrum is that of independent particles, without local fields or spin–orbit coupling. The free electrons' damping isn't calculated, but taken as 0.1 eV. The transitions between bands are smeared by 0.1 eV, and their lifetimes, which would smooth peaks and dips, are left out.", "A reflectance is a flat surface's at normal incidence, and the colour is that of its mirror reflection in daylight. They and ε are means over polarisations. The film is free-standing and has that mean ε, and the sunlight is AM1.5G. The sphere is far smaller than the wavelength, and a value for a range is a mean over photon energy.", "r²SCAN puts the filled d bands of Cu too high, so any transitions from them begin too low, in a true metal by some tenths of an eV.", "The lowest plasmon is taken as the first energy at which ε₁ rises through zero with an ε₂ under 2, or under 5 if that zero is sharp. The strongest peak of energy loss can lie far higher."], "values": {"unscreened_plasma_energy_of_free_electrons_eV": 2.57, "least_unscreened_plasma_energy_over_polarisations_eV": 2.42, "polarisation_of_plasmon_and_onset": "in the direction in which the crystal conducts best", "lowest_plasmon_eV": 1.42, "interband_onset_eV": null, "width_of_clear_window_above_plasmon_eV": 0.0, "reflectance_percent": {"450 nm": 22, "550 nm": 16, "633 nm": 12, "650 nm": 11}, "permittivity_at_633_nm": {"ε1": 4.1, "ε2": 0.51}, "interband_ε2": {"0.5 eV": 16, "0.75 eV": 7.3, "1 eV": 3.5, "1.25 eV": 1.4, "1.5 eV": 1.1, "2 eV": 0.41, "3 eV": 1.6, "5 eV": 8.3}, "colour_CIELAB": {"L*": 46, "a*": 0, "b*": -12, "C*": 12}, "sunlight_absorbed_by_an_opaque_piece_percent": 72, "daylight_through_a_10_nm_film_percent": 88, "width_of_hyperbolic_range_eV": 0.0, "absorption_of_a_small_sphere_in_water_um2_per_um3": {"400 to 700 nm": 2.1, "700 to 1350 nm": 17}, "mean_interband_ε2_from_800_to_2500_nm": 4.9}, "structure": {"cell": {"a": 7.477, "b": 7.376, "c": 6.444, "beta": 125.28}, "sites": [["Cu", "2a", 0, 0, 0], ["Cu", "4b", 0.0036, 0.2653, 0.523], ["Si", "2a", 0.4891, 0, 0.007], ["Se", "2a", 0.8652, 0, 0.2612], ["S", "2a", 0.3746, 0, 0.2472], ["S", "4b", 0.3753, 0.2375, 0.7679]], "relaxed_in": "r²SCAN", "starting_structure": "a guess, made by putting other elements into another crystal's structure, and relaxing or resizing it with learned potentials"}, "ground_state": {"method": "r²SCAN", "program": "dft", "energy_above_hull_meV_per_atom": 4, "magnetic_order": "none"}, "notes_on_the_results": {"notes": ["The free electrons' plasma energy is 2.57 eV (2.8 along b, 2.5 at 59° from a and 2.4 at 24° from c). The plasmon is given for light polarised in the direction in which the crystal conducts best. With the transitions between bands, the lowest plasmon lies at 1.42 eV, where that polarisation's ε₁ rises through zero and ε₂, with the free electrons' part, is 1.5.", "Up to 8 eV, the mean ε₂ of the transitions between bands has local peaks of 0.92 at 2.2 eV and 11 at 4.4 eV. For light polarised in the direction in which the crystal conducts best, the ε₂ of the transitions between bands is already over 1 at 0.3 eV, the lowest energy that is looked at, so no onset is given. But it falls under 1 higher up. Counting only energies below 5 eV, it stays there longest from 2.37 eV, and that stretch ends at 2.93 eV. It is over 1 at the plasmon, so no clear window, in which it would stay under 1, opens there.", "At 633 nm, depending on the polarisation, the reflectance runs from 9 to 14%, a contrast of 5 points.", "Between 0.5 and 5 eV, a small sphere of it in water absorbs with its most prominent peak at 1.19 eV, where its cross-section for each volume is 39 μm² per μm³ and ε is −3.6 + 2.1i for the polarisation that absorbs most. The sphere's plasmon needs ε₁ near −3.5 and a small ε₂.", "From 1.23 eV to 1.42 eV, ε₁ is negative for one polarisation and positive for another, and that is the widest of several such stretches. But to count as hyperbolic it has to be larger in size than ε₂ in both, and no such range is 0.05 eV wide. Within that stretch it comes nearest at 1.32 eV, where ε is −1.2 + 1.5i along b and 1.1 + 1.4i at 8° from c."]}, "run_times": {"this_property": ["r²SCAN single point with independent-particle optics (8 atoms, 384 k-points, 43 empty bands, k·p interpolation between the k-points): 73 min on 4 vCPUs (AMD EPYC)."]}}